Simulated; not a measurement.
{"series": "Exchange of hydroxide, oxide or water for C₂H₄O₂, to give Hf(IV) with n × acetate, at a net charge of +2", "what_changes": "the number of ligands, n", "about": "These values are gathered from the members' own records, and the series may have further members that aren't given here. A pair of members is compared in the methods that have both. The methods disagree on it if two put it in opposite orders, each by more than any stated margin, and it's otherwise too close to tell if one is within that margin. Signs are counted likewise. A percentage is null where the mean size is within the margin. Agreement between methods doesn't show that they're right.", "quantities": [{"quantity": "log₁₀ K of exchange, with 12 outer waters", "methods_and_checks": ["Single points in def2-TZVPD and SMD water, with any CCSD(T) in a local approximation (DLPNO) and near its basis limit, on B3LYP-D4's structures and vibrations of the lowest forms that a learned potential proposed, at 25 °C. Any CCSD(T) has ωB97M-V's outer waters. All methods share their arrangements, which scatter by about 6 kJ/mol a solute, so small differences between members may be chance. We found too few measured constants of this sort to check it. As a rough guide, this is the check of our binding constants. Against 553 binding constants that were measured, or follow from measured constants, ωB97M-V's values with 12 outer waters were 2.5 powers of ten off on average (50% of their mean size), with a mean error of +1.8."], "members": [{"member": "n = 1", "note": "[Hf(OH)₂(H₂O)₆]²⁺ + C₂H₄O₂ ⇌ [Hf(C₂H₃O₂)(OH)(H₂O)₄]²⁺ + 3 H₂O.", "ωB97M-V": 4.3, "PBE0-D3(BJ)": 6.3, "r²SCAN-D4": 4.2, "CCSD(T)": 5.9}, {"member": "n = 2", "note": "[Hf(C₂H₃O₂)(OH)(H₂O)₄]²⁺ + C₂H₄O₂ ⇌ [Hf(C₂H₃O₂)₂(H₂O)₄]²⁺ + H₂O.", "ωB97M-V": 4.4, "PBE0-D3(BJ)": 3.8, "r²SCAN-D4": 3.8, "CCSD(T)": 3.4}], "agreement": {"margin": 0.5, "all methods": {"on_each_member's_sign": {"agree": 2, "disagree": 0}, "on_each_pair's_order": {"agree": 0, "disagree": 0, "too_close_to_tell": 1}}, "PBE0-D3(BJ) against ωB97M-V": {"on_each_member's_sign": {"agree": 2, "disagree": 0}, "on_each_pair's_order": {"agree": 0, "disagree": 0, "too_close_to_tell": 1}, "mean_difference": 0.7, "mean_absolute_difference_as_percent_of_the_mean_size": 29.9, "mean_absolute_difference_in_changes_between_members_as_percent_of_their_mean_size": null}, "r²SCAN-D4 against ωB97M-V": {"on_each_member's_sign": {"agree": 2, "disagree": 0}, "on_each_pair's_order": {"agree": 0, "disagree": 0, "too_close_to_tell": 1}, "mean_difference": -0.35, "mean_absolute_difference_as_percent_of_the_mean_size": 8.0, "mean_absolute_difference_in_changes_between_members_as_percent_of_their_mean_size": null}, "CCSD(T) against ωB97M-V": {"on_each_member's_sign": {"agree": 2, "disagree": 0}, "on_each_pair's_order": {"agree": 0, "disagree": 0, "too_close_to_tell": 1}, "mean_difference": 0.3, "mean_absolute_difference_as_percent_of_the_mean_size": 29.9, "mean_absolute_difference_in_changes_between_members_as_percent_of_their_mean_size": null}}}, {"quantity": "log₁₀ K of exchange, with no outer waters", "methods_and_checks": ["Single points in def2-TZVPD and SMD water, with any CCSD(T) in a local approximation (DLPNO) and near its basis limit, on B3LYP-D4's structures and vibrations of the lowest forms that a learned potential proposed, at 25 °C. Each species' form was chosen by ωB97M-V, allowing for outer waters, and so needn't be its lowest without them, or in another method. We found too few measured constants of this sort to check it. As a rough guide, this is the check of our binding constants. Against 553 binding constants that were measured, or follow from measured constants, ωB97M-V's values with no outer waters were 9.3 powers of ten off on average (185% of their mean size), with a mean error of +9.3."], "members": [{"member": "n = 1", "note": "[Hf(OH)₂(H₂O)₆]²⁺ + C₂H₄O₂ ⇌ [Hf(C₂H₃O₂)(OH)(H₂O)₄]²⁺ + 3 H₂O.", "ωB97M-V": 6.3, "PBE0-D3(BJ)": 7.5, "r²SCAN-D4": 5.6, "LC-ωPBE-D3(BJ)": 8.3, "CCSD(T)": 7.9}, {"member": "n = 2", "note": "[Hf(C₂H₃O₂)(OH)(H₂O)₄]²⁺ + C₂H₄O₂ ⇌ [Hf(C₂H₃O₂)₂(H₂O)₄]²⁺ + H₂O.", "ωB97M-V": 1.9, "PBE0-D3(BJ)": 1.0, "r²SCAN-D4": 1.9, "LC-ωPBE-D3(BJ)": 1.5, "CCSD(T)": 1.0}], "agreement": {"margin": 0.5, "all methods": {"on_each_member's_sign": {"agree": 2, "disagree": 0}, "on_each_pair's_order": {"agree": 1, "disagree": 0}}, "PBE0-D3(BJ) against ωB97M-V": {"on_each_member's_sign": {"agree": 2, "disagree": 0}, "on_each_pair's_order": {"agree": 1, "disagree": 0}, "mean_difference": 0.15, "mean_absolute_difference_as_percent_of_the_mean_size": 25.6, "mean_absolute_difference_in_changes_between_members_as_percent_of_their_mean_size": 47.7}, "r²SCAN-D4 against ωB97M-V": {"on_each_member's_sign": {"agree": 2, "disagree": 0}, "on_each_pair's_order": {"agree": 1, "disagree": 0}, "mean_difference": -0.35, "mean_absolute_difference_as_percent_of_the_mean_size": 8.5, "mean_absolute_difference_in_changes_between_members_as_percent_of_their_mean_size": 15.9}, "LC-ωPBE-D3(BJ) against ωB97M-V": {"on_each_member's_sign": {"agree": 2, "disagree": 0}, "on_each_pair's_order": {"agree": 1, "disagree": 0}, "mean_difference": 0.8, "mean_absolute_difference_as_percent_of_the_mean_size": 29.3, "mean_absolute_difference_in_changes_between_members_as_percent_of_their_mean_size": 54.5}, "CCSD(T) against ωB97M-V": {"on_each_member's_sign": {"agree": 2, "disagree": 0}, "on_each_pair's_order": {"agree": 1, "disagree": 0}, "mean_difference": 0.35, "mean_absolute_difference_as_percent_of_the_mean_size": 30.5, "mean_absolute_difference_in_changes_between_members_as_percent_of_their_mean_size": 56.8}}}, {"quantity": "the product's shortest bond from the centre to that ligand, in Å", "methods_and_checks": ["B3LYP-D4 in C-PCM water, with no outer waters. Each species' form was chosen by ωB97M-V, allowing for outer waters, and so needn't be its lowest without them, or in another method."], "members": [{"member": "n = 1", "note": "In [Hf(C₂H₃O₂)(OH)(H₂O)₄]²⁺.", "B3LYP-D4": 2.217}, {"member": "n = 2", "note": "In [Hf(C₂H₃O₂)₂(H₂O)₄]²⁺.", "B3LYP-D4": 2.209}]}]}